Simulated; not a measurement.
{"formula": "BAs", "crystal": "BAs", "space_group": "F-43m", "property": "how much a point defect lowers the lattice thermal conductivity", "of": {"defect": "Hf on B's site", "site": "4a (0, 0, 0)", "charge": 1, "unpaired_electrons": 0, "guest's_distance_from_that_site_in_r²SCAN_Å": 1.0, "masses_amu": {"Hf": 178.5, "B": 10.8}, "1e20_per_cm3_as_percent_of_the_atoms": 0.14}, "series": ["Defects on B's site in BAs, at a charge of +1, as scatterers of heat", "Hf on B's site in BAs, at each charge, as a scatterer of heat", "Hf on B's site in different crystals, at a charge of +1, as a scatterer of heat"], "method": {"programs": "VASP 6.6.1 for the forces, phono3py 4.13 for three-phonon scattering and the Boltzmann equation, FourPhonon 1.3 for four-phonon scattering, and our own scripts for the sum over the three lowest branches, isotope scattering (by Tamura's formula), relaxations, force constants and T-matrix", "steps": ["The defect's spin and starting structure were taken from a separate search of ours in VASP, among several structures.", "It was relaxed in r²SCAN in supercells of 64 and 216 sites, and from r²SCAN's structure in HSE06 and in PBEsol in 64, each at that method's own lattice constants, in a uniform background charge. Since one k-point can distort a defect in the small supercell, r²SCAN relaxed it there with 4 symmetric ones, and the force that one alone then leaves was taken out of the other two methods' relaxations. Its distances and stretching constants are given for the large supercell in r²SCAN, and for the small one in the other two.", "In each of those, force constants were calculated for the guest and its first neighbours, and for any far-moved or spin-bearing atoms and their neighbours, by moves of ±0.02 Å, with symmetry used for equivalent atoms. In r²SCAN's small supercell that was done for the nearest 20 atoms, out to about the second neighbours, and every method takes the outer ones' part from there. HSE06 and PBEsol take the change from the small supercell to the large one from r²SCAN. Further out, to about 9 Å, the change in the force constants comes from the defect's strain and the pure crystal's third-order constants.", "Each phonon's rate of scattering is the T-matrix's, which holds to all orders for one defect in an endless crystal (after Mingo and others, 2010). It's averaged over the defect's orientations, multiplied by the concentration, and added to the phonon's other rates. A rate that is given for a frequency is a weighted mean over the phonons within about 12% of it, each scaled to it as the fourth power (or within about 20% and as the square, for the pure crystal's). So near a sharp resonance it can be far from the rate at that very frequency. Mass and bonds interfere, so their separate parts don't add up to the whole. A resonance here is a frequency at which one scattering channel's phase shift rises through an odd multiple of π/2, where that channel scatters as strongly as it can. It may be sharp or very broad, and is counted only if the shift goes on by at least 0.1π before it falls back. The shifts are found with the crystal's spectrum smoothed over about 0.2% of its highest frequency, so a resonance that needs a sharper feature of that spectrum, such as a flat band's edge, isn't counted. In 200 tests on coarser grids of frequencies and wavevectors, 96% gave the same result within 3%. In the others the lowest resonance moved by up to 60%, or was found on only one grid.", "The pure crystal was relaxed in each method, at 0 K and with no thermal expansion. HSE06's was relaxed in r²SCAN with the hybrid's change in the forces and stress added, as found in a supercell of 64 atoms.", "Its harmonic force constants come from moving each atom by ±0.02 Å, in r²SCAN in a supercell of 216 atoms. HSE06's and PBEsol's are those, plus the method's own difference from r²SCAN in 64 atoms. Each supercell has one k-point, away from Γ, and a cutoff of 420 eV. The dipoles' long-range part has VASP's Born charges in PBEsol, and the electronic permittivity in r²SCAN from our DFT code.", "Its third- and fourth-order constants were fitted to the forces in small, randomly shaken supercells, in r²SCAN and in PBEsol. HSE06 has no fit of its own. It takes r²SCAN's, with the third order multiplied by 1.04, the ratio of the two methods' cubic forces in one shaken supercell.", "The conductivity is the lattice's alone, with three-phonon, four-phonon and natural isotope scattering, and is a mean over directions unless one is named. Relaxation times were summed over a mesh of 29,791 wavevectors, except in the three lowest branches, which our own script summed over 6,000 distinct ones that crowd towards Γ. There the three- and four-phonon rates are interpolated, with the three-phonon ones near Γ calculated on meshes two and four times as fine. For longer waves than were calculated, both are taken to fall as the square of the frequency. What the full solution of the Boltzmann equation adds to the relaxation times' result was taken from a mesh of 9,261 wavevectors, and the tunnelling between branches was added."], "known_error": "This method missed our pass mark against measurements at 300 K. For 11 impurities that give few free carriers, r²SCAN's added thermal resistivity is typically off by a factor of 1.6, either way, where the mark was 1.5. The worst three are off by 2.5 to 3, and the conductivity itself typically by 22%. Of 21 pairs of their samples that differ clearly, 15 are in the right order. A twelfth impurity gave no result. It's much worse for dopants that give free carriers. For five in Si, 3C-SiC and GaN, the measured added resistivity is typically four times r²SCAN's, and can be far more, probably because the carriers' own scattering is left out. So these values aren't those of a crystal with that many free carriers. The change in the force constants is cut off beyond the nearest atoms, in every method alike. Against r²SCAN's own forces for a frozen sound wave, on ten dopants, that put the bonds' part of the scattering off by about 10% in the middle of the acoustic band, and by a typical factor of 1.5 (2.7 at worst) at the lowest frequencies tested, either way. Against published calculations of 12 defects, r²SCAN's added resistivity is within 40% for nine. For three shallow dopants it's about two to four times smaller than theirs, which we haven't explained."}, "results": {"r²SCAN": {"mean_conductivity_at_300_K_without_free_carriers_W_per_m_K": {"pure": 1450, "1e17 per cm³": 1390, "1e18 per cm³": 1040, "1e19 per cm³": 345, "1e20 per cm³": 76.5, "1e21 per cm³": 19.9}, "defects_per_cm3_that_lower_it_by": {"a tenth": 2.7e+17, "half": 2.7e+18}, "with_1e20_defects_per_cm3": {"fall_at_300_K_percent": 95, "added_thermal_resistivity_at_300_K_m_K_per_kW": 12, "conductivity_at_300_K_with_part_of_the_scattering_W_per_m_K": {"the change of mass alone": 114, "the change of the bonds alone": 105}, "other_conductivities_W_per_m_K": {"at 200 K": {"pure": 2620, "with_defects": 96.9}, "at 400 K": {"pure": 882, "with_defects": 66.5}, "at 600 K": {"pure": 435, "with_defects": 55.7}, "with boundaries that limit free paths to 20 nm, at 300 K": {"pure": 24.7, "with_defects": 14.9}, "with boundaries that limit free paths to 100 nm, at 300 K": {"pure": 111, "with_defects": 29.6}, "with boundaries that limit free paths to 1000 nm, at 300 K": {"pure": 617, "with_defects": 43.8}}, "below_which_half_of_the_heat_is_carried_by_relaxation_times_at_300_K": {"frequency_THz": {"pure": 5.7}, "free_path_nm": {"pure": 870}}, "mean_scattering_rates_of_phonons_at_300_K_per_ns": {"1.5 THz": {"by_the_defects": 3.4, "by_their_mass_alone": 1.7, "by_their_bonds_alone": 0.75, "in_the_pure_crystal": 3.8}, "2 THz": {"by_the_defects": 47, "by_their_mass_alone": 8.4, "by_their_bonds_alone": 2.7, "in_the_pure_crystal": 7.9}, "3 THz": {"by_the_defects": 240, "by_their_mass_alone": 220, "by_their_bonds_alone": 21, "in_the_pure_crystal": 8.1}, "4 THz": {"by_the_defects": 140, "by_their_mass_alone": 97, "by_their_bonds_alone": 150, "in_the_pure_crystal": 4.7}, "6 THz": {"by_the_defects": 100, "by_their_mass_alone": 41, "by_their_bonds_alone": 92, "in_the_pure_crystal": 3.8}, "8 THz": {"by_the_defects": 100, "by_their_mass_alone": 65, "by_their_bonds_alone": 88, "in_the_pure_crystal": 9.2}}}, "lowest_resonance": {"frequency_THz": 2.3}, "the_guest's_neighbours": [{"to": "3 As", "distance_Å": 2.42, "stretching_constant_eV_per_Å2": 16.2}, {"to": "3 B", "distance_Å": 2.67, "stretching_constant_eV_per_Å2": 1.5}, {"to": "1 As", "distance_Å": 2.88, "stretching_constant_eV_per_Å2": 2.4}], "B's_neighbours_in_the_pure_crystal": [{"to": "4 As", "distance_Å": 2.07, "stretching_constant_eV_per_Å2": 8.2}], "principal_stiffnesses_against_moving_that_atom_alone_eV_per_Å2": {"Hf": [6.2, 27.0, 27.0], "B in the pure crystal": [16.8, 16.8, 16.8]}}, "HSE06": {"mean_conductivity_at_300_K_without_free_carriers_W_per_m_K": {"pure": 1620, "1e17 per cm³": 1550, "1e18 per cm³": 1130, "1e19 per cm³": 362, "1e20 per cm³": 79.7, "1e21 per cm³": 20.8}, "defects_per_cm3_that_lower_it_by": {"a tenth": 2.4e+17, "half": 2.4e+18}, "with_1e20_defects_per_cm3": {"fall_at_300_K_percent": 95, "added_thermal_resistivity_at_300_K_m_K_per_kW": 12, "conductivity_at_300_K_with_part_of_the_scattering_W_per_m_K": {"the change of mass alone": 120, "the change of the bonds alone": 110}, "other_conductivities_W_per_m_K": {"at 200 K": {"pure": 2810, "with_defects": 102}, "at 400 K": {"pure": 1010, "with_defects": 69.0}, "at 600 K": {"pure": 505, "with_defects": 58.0}, "with boundaries that limit free paths to 20 nm, at 300 K": {"pure": 25.3, "with_defects": 15.2}, "with boundaries that limit free paths to 100 nm, at 300 K": {"pure": 114, "with_defects": 30.4}, "with boundaries that limit free paths to 1000 nm, at 300 K": {"pure": 657, "with_defects": 45.2}}, "below_which_half_of_the_heat_is_carried_by_relaxation_times_at_300_K": {"frequency_THz": {"pure": 5.8}, "free_path_nm": {"pure": 960}}, "mean_scattering_rates_of_phonons_at_300_K_per_ns": {"1.5 THz": {"by_the_defects": 3.1, "by_their_mass_alone": 1.6, "by_their_bonds_alone": 0.74, "in_the_pure_crystal": 3.2}, "2 THz": {"by_the_defects": 30, "by_their_mass_alone": 7.8, "by_their_bonds_alone": 2.6, "in_the_pure_crystal": 6.8}, "3 THz": {"by_the_defects": 260, "by_their_mass_alone": 200, "by_their_bonds_alone": 21, "in_the_pure_crystal": 7.6}, "4 THz": {"by_the_defects": 130, "by_their_mass_alone": 100, "by_their_bonds_alone": 150, "in_the_pure_crystal": 4.7}, "6 THz": {"by_the_defects": 100, "by_their_mass_alone": 41, "by_their_bonds_alone": 94, "in_the_pure_crystal": 3.5}, "8 THz": {"by_the_defects": 100, "by_their_mass_alone": 67, "by_their_bonds_alone": 87, "in_the_pure_crystal": 8.4}}}, "lowest_resonance": {"frequency_THz": 2.3}, "the_guest's_neighbours": [{"to": "3 As", "distance_Å": 2.4, "stretching_constant_eV_per_Å2": 17.0}, {"to": "3 B"}, {"to": "1 As", "distance_Å": 2.89, "stretching_constant_eV_per_Å2": 2.3}], "B's_neighbours_in_the_pure_crystal": [{"to": "4 As", "distance_Å": 2.06, "stretching_constant_eV_per_Å2": 8.9}], "principal_stiffnesses_against_moving_that_atom_alone_eV_per_Å2": {"Hf": [6.7, 27.3, 27.3], "B in the pure crystal": [17.8, 17.8, 17.8]}}, "PBEsol": {"mean_conductivity_at_300_K_without_free_carriers_W_per_m_K": {"pure": 1250, "1e17 per cm³": 1210, "1e18 per cm³": 934, "1e19 per cm³": 333, "1e20 per cm³": 76.2, "1e21 per cm³": 19.8}, "defects_per_cm3_that_lower_it_by": {"a tenth": 3.2e+17, "half": 3.2e+18}, "with_1e20_defects_per_cm3": {"fall_at_300_K_percent": 94, "added_thermal_resistivity_at_300_K_m_K_per_kW": 12, "conductivity_at_300_K_with_part_of_the_scattering_W_per_m_K": {"the change of mass alone": 115, "the change of the bonds alone": 105}, "other_conductivities_W_per_m_K": {"at 200 K": {"pure": 2250, "with_defects": 97.8}, "at 400 K": {"pure": 770, "with_defects": 65.8}, "at 600 K": {"pure": 382, "with_defects": 54.6}, "with boundaries that limit free paths to 20 nm, at 300 K": {"pure": 24.3, "with_defects": 14.6}, "with boundaries that limit free paths to 100 nm, at 300 K": {"pure": 108, "with_defects": 29.0}, "with boundaries that limit free paths to 1000 nm, at 300 K": {"pure": 569, "with_defects": 43.0}}, "below_which_half_of_the_heat_is_carried_by_relaxation_times_at_300_K": {"frequency_THz": {"pure": 5.4}, "free_path_nm": {"pure": 840}}, "mean_scattering_rates_of_phonons_at_300_K_per_ns": {"1.5 THz": {"by_the_defects": 3.9, "by_their_mass_alone": 2.0, "by_their_bonds_alone": 0.91, "in_the_pure_crystal": 3.5}, "2 THz": {"by_the_defects": 50, "by_their_mass_alone": 10, "by_their_bonds_alone": 3.3, "in_the_pure_crystal": 7.3}, "3 THz": {"by_the_defects": 180, "by_their_mass_alone": 240, "by_their_bonds_alone": 30, "in_the_pure_crystal": 6.9}, "4 THz": {"by_the_defects": 140, "by_their_mass_alone": 73, "by_their_bonds_alone": 150, "in_the_pure_crystal": 4.9}, "6 THz": {"by_the_defects": 93, "by_their_mass_alone": 39, "by_their_bonds_alone": 83, "in_the_pure_crystal": 4.0}, "8 THz": {"by_the_defects": 98, "by_their_mass_alone": 58, "by_their_bonds_alone": 84, "in_the_pure_crystal": 11}}}, "lowest_resonance": {"frequency_THz": 2.3}, "the_guest's_neighbours": [{"to": "3 As", "distance_Å": 2.41, "stretching_constant_eV_per_Å2": 15.7}, {"to": "3 B", "stretching_constant_eV_per_Å2": 2.0}, {"to": "1 As", "distance_Å": 2.91, "stretching_constant_eV_per_Å2": 1.9}], "B's_neighbours_in_the_pure_crystal": [{"to": "4 As", "distance_Å": 2.07, "stretching_constant_eV_per_Å2": 8.4}], "principal_stiffnesses_against_moving_that_atom_alone_eV_per_Å2": {"Hf": [6.4, 25.4, 25.4], "B in the pure crystal": [16.6, 16.6, 16.6]}}}, "structure": {"host": {"cell_in_Å": {"r²SCAN": {"a": 4.787}, "HSE06": {"a": 4.768}, "PBEsol": {"a": 4.778}}, "sites_in_r²SCAN": [["B", "4a", 0.0, 0.0, 0.0], ["As", "4c", 0.25, 0.25, 0.25]], "starting_structure": "a measured one from the Crystallography Open Database"}, "the_guest's_place_in_r²SCAN_as_fractions_of_the_cell": [0.879, 0.122, 0.12], "nearby_atoms_in_r²SCAN_in_Å_from_the_guest_with_x_along_a_and_y_in_the_plane_of_a_and_b": [["Hf", 0.0, 0.0, 0.0], ["As", 2.15, 0.78, 0.79], ["As", -0.78, -2.15, 0.78], ["As", -0.79, 0.78, -2.15], ["B", -1.84, 1.83, -0.64], ["B", 0.64, 1.83, 1.84], ["B", -1.84, -0.65, 1.84], ["As", 1.66, -1.67, -1.66], ["As", -3.02, 0.58, 0.59], ["As", -0.59, 3.02, 0.59], ["As", -0.59, 0.58, 3.02], ["B", 3.09, 1.91, -0.61], ["B", 0.61, 1.91, -3.09], ["B", -1.91, -3.1, -0.6], ["B", -1.92, -0.61, -3.09], ["B", 3.09, -0.61, 1.92], ["B", 0.6, -3.1, 1.91]]}, "notes": {"on all the methods": ["These values are for this defect alone, spread at random, with no clusters or precipitates. The higher concentrations may be far more than the crystal can dissolve.", "A charged defect comes with free carriers or with other defects that balance its charge, and their own scattering is left out, as is any heat that carriers conduct. For a shallow dopant, the free carriers can scatter more than the dopant does.", "In r²SCAN the guest has moved 1.0 Å off the site of the B that it replaces, so it isn't a plain substitution.", "Spin–orbit coupling is left out.", "In r²SCAN, the added resistivity at 1e20 per cm³ changes by 7% without the finest mesh of wavevectors, by relaxation times, and by 0.36% if the second neighbours' own force constants come from the strain alone.", "In the small supercell, one k-point leaves a force of up to 0.24 eV/Å in r²SCAN on the structure that was relaxed with several. So the defect feels its periodic images strongly there, and the other methods' differences from r²SCAN are less sure.", "The pure crystal's own force constants and scattering rates were calculated once beforehand, in 80 core-hours, which the runs below leave out.", "VASP prints its BRMIX warning once in a charged cell's first, rough run, since that starts from neutral atoms' density. That one is harmless."]}, "run_times": ["r²SCAN relaxation in VASP, 2 runs (64 to 216 atoms): 239 to 392 s each on 32 vCPUs (AMD EPYC, Intel Xeon).", "r²SCAN relaxation in VASP (64 atoms): 46 s on 16 vCPUs (AMD EPYC).", "r²SCAN force constants in VASP (64 atoms): 891 s on 16 vCPUs (AMD EPYC).", "the change in the force constants, and the supercell's stability, 4 runs: 1 to 2 s each on 4 vCPUs (AMD EPYC, Intel Xeon).", "r²SCAN force constants in VASP, 3 runs (216 atoms): 838 to 1,242 s each on 32 vCPUs (AMD EPYC, Intel Xeon).", "the T-matrix, and the Boltzmann equation in phono3py, 3 runs: 373 to 490 s each on 16 vCPUs (AMD EPYC).", "the scattering's phase shifts, for any resonances, 3 runs: 80 to 112 s each on 16 vCPUs (AMD EPYC, Intel Xeon).", "HSE06 relaxation in VASP (64 atoms): 279 s on 16 vCPUs (AMD EPYC).", "HSE06 force constants in VASP (64 atoms): 1,933 s on 16 vCPUs (Intel Xeon).", "PBEsol relaxation in VASP (64 atoms): 49 s on 16 vCPUs (AMD EPYC).", "PBEsol force constants in VASP (64 atoms): 286 s on 16 vCPUs (AMD EPYC)."]}